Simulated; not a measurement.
{"formula": "HfCo4Ag", "space_group": "F-43m", "property": "orbital make-up of the electronic states", "method": {"name": "r²SCAN, with Löwdin's projections of the states", "program": "our DFT code", "known_error": "In our tests on 61 crystals, our DFT code and VASP agreed within 0.05 eV on a centre and 1 point on a share nine times in ten, but another choice of orbitals often changes a share by 10 to 60% of itself, and typically moves a centre by 0.1 eV, or by 0.3 for an early metal's d and 0.7 for a metal's p."}, "notes": ["Our DFT code projects the states on free atoms' orbitals, made orthogonal by Löwdin's method, and our own script averages over energy, so counts and shares are approximate.", "A shell's centre is the mean energy of the middle 80% of its filled states, over all its element's atoms, and its marks are the means around their 10% and 90% points. Its count includes its share of the bonds, so a formally empty shell has one too.", "Energies are from the Fermi level, and states are counted down to −12 eV, or −17 for Hf 5d. A shell may have gaps between its marks, so its centre is a mean and needn't be a level. Weight in a distant band can pull a mark far out, and the centre too.", "Densities of states are of both spins, and are converged to about 5%, except beside narrow peaks and in dips. Those at the Fermi level are averaged over about 0.1 eV, so beside a steep edge they take in its tail.", "The rest of the states lies in shells that aren't named, such as most elements' outer s, or in no orbital, as between the atoms. Most metals' empty p shells aren't projected on, so their neighbours' counts and shares take in part of that weight.", "These states are calculated without spin–orbit coupling, which would split Hf 5d.", "The remaining notes are on the crystal's structure and ground state.", "r²SCAN puts the magnetic metals Cr, Fe and Co too low in energy beside many of their compounds, so one that has been made can seem unstable, most of all where that element is among its competing phases.", "r²SCAN can give a metal moments that are too large, or that the real one lacks, and can choose the wrong order."], "structure": {"cell": {"a": 6.829}, "sites": [["Hf", "4a", 0, 0, 0], ["Co", "16e", 0.6257, 0.6257, 0.6257], ["Ag", "4c", 0.25, 0.25, 0.25]], "relaxed_in": "r²SCAN", "starting_structure": "a calculated one from the Alexandria database"}, "values": {"filled_shells": {"Hf 5d": {"electrons_per_atom": 3.3, "centre_eV": -2.79, "lower_mark_eV": -5.8, "upper_mark_eV": -0.6}, "Co 3d": {"electrons_per_atom": 7.8, "centre_eV": -2.75, "lower_mark_eV": -4.7, "upper_mark_eV": -0.9}, "Ag 4d": {"electrons_per_atom": 9.7, "centre_eV": -5.4, "lower_mark_eV": -6.2, "upper_mark_eV": -3.2}}, "states_at_the_fermi_level_per_eV_per_atom": 1.01, "mean_states_per_eV_per_atom_in_ranges_from_the_fermi_level": {"−1.5 to 0 eV": 0.8, "−0.3 to 0 eV": 0.79, "0 to 0.3 eV": 1.28, "0 to 1.5 eV": 0.89}, "shares_at_the_fermi_level_percent": {"Co 3d": 77, "Hf 5d": 11, "Ag 4d": 1, "the rest": 11}, "states_at_the_fermi_level_per_eV_per_atom_of_its_element": {"Hf 5d": 0.65, "Co 3d": 1.16, "Ag 4d": 0.079}}, "ground_state": {"method": "r²SCAN", "program": "our DFT code", "energy_above_hull_meV_per_atom": 90, "magnetic_order": "ferromagnetic"}, "notes_on_the_results": {"notes": ["Within 1.5 eV of the Fermi level the density of states, per eV and atom and averaged over about 0.1 eV, is highest (1.41) at +0.65 eV. It stays above half of that from +0.48 to +1.03 eV. Within 1.5 eV of the Fermi level it is lowest (0.36) at +1.15 eV."]}, "run_times": {"this_property": ["Our DFT code, r²SCAN single point with density of states (6 atoms, 9×9×9 k-mesh, 17×17×17 k-mesh for the density of states, spin-polarised): 73 s on 4 vCPUs (AMD EPYC)."]}}